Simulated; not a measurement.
{"formula": "LiAlTe2", "space_group": "I-42d", "property": "point defect", "of": {"defect": "Te vacancy"}, "method": {"name": "r²SCAN+rVV10 supercell at one k-point, searched from several starting structures in PBEsol, corrected for its size, and set against HSE06's band edges", "program": "VASP 6.6.1, with our DFT code for the band edges and the permittivity, and pydefect 0.10.1 for the correction", "known_error": "Seven anion vacancies' levels were 0.6 eV from measured ones on average; formation energies were 0.5 eV off for Schottky and Frenkel pairs, nearly all in halides, and a like calculation of neutral oxygen vacancies was 0.8 eV off."}, "notes": ["Charges from +2 to −2 were calculated, in a supercell of 48 atoms whose images lie 11.6 Å apart. There, at one mean-value k-point, away from Γ, VASP relaxed 13 defect structures with PBEsol, and then, with r²SCAN+rVV10, the best at each charge that the defect held. A relaxation stops, often at its first step in the second functional, once it is predicted to gain under 4 meV more in the first or 8 meV in the second, and that gain is counted. One that runs out of steps may have up to 50 meV left. The size correction (after Kumagai and Oba) uses a static permittivity of 7.4 to 8.0 by axis.", "The remaining notes are on the crystal's structure and ground state.", "The gap in r²SCAN+rVV10 is typically 20 to 30% too narrow, by our tests.", "With spin–orbit coupling a gap in r²SCAN+rVV10 is usually too narrow, so it needn't be nearer the real one than the gap without."], "caution": "Some of these results are doubtful; see the notes after them.", "structure": {"cell": {"a": 6.35, "c": 11.766}, "sites": [["Li", "4a", 0, 0, 0], ["Al", "4b", 0, 0, 0.5], ["Te", "8d", 0.2669, 0.25, 0.125]], "relaxed_in": "r²SCAN+rVV10", "starting_structure": "a measured one from the Crystallography Open Database"}, "values": {"host_band_gap_eV": 3.08, "stable_charges": [2, 0, -1, -2], "transition_levels": [{"charges": "+2/0", "above_valence_band_eV": 0.84, "below_conduction_band_eV": 2.25}, {"charges": "0/-1", "above_valence_band_eV": 2.58, "below_conduction_band_eV": 0.5}, {"charges": "-1/-2", "above_valence_band_eV": 2.65, "below_conduction_band_eV": 0.43}], "formation_energy_with_fermi_level_at_valence_band_top_eV": {"+2": 0.3, "+1": 1.43, "0": 1.97, "-1": 4.55, "-2": 7.2}, "formation_energy_with_fermi_level_in_mid_gap_eV": 1.97, "growth_for_these_energies": {"favours_the_defect": "most", "chemical_potentials_from_elements_at_0_K_eV": {"Te": -1.03}, "in_equilibrium_with": ["elemental Al", "solid Li₂Te from the Materials Project"]}, "opposite_growth": {"chemical_potentials_from_elements_at_0_K_eV": {"Te": 0.0}, "in_equilibrium_with": ["elemental Te"], "adds_to_formation_energy_eV": 1.03}, "unpaired_electrons": {"+2": 0, "0": 0, "-1": 1, "-2": 0}, "capture_of_a_carrier": {"charge_before": 2, "captures": "electron", "zero_phonon_line_eV": 1.95, "relaxation_energy_eV": 0.68, "mean_phonon_energy_meV": 12, "huang_rhys_factor": 59.2, "classical_barrier_to_nonradiative_capture_eV": 0.59, "emission_peak_if_radiative_eV": 1.27, "emission_width_at_300_K_eV": 0.45}}, "ground_state": {"method": "r²SCAN+rVV10", "program": "our DFT code", "energy_above_hull_meV_per_atom": 0, "magnetic_order": "none"}, "notes_on_the_results": {"notes": ["Aligned by the mean electrostatic potential, HSE06's valence-band top lies 0.28 eV below r²SCAN+rVV10's, and its conduction-band bottom 0.15 eV above r²SCAN+rVV10's, whose gap is 2.66 eV with the supercell's settings. These values leave out spin–orbit coupling, which narrows the ground state's gap by 0.22 eV. Unless it is said below, a deep level stays put while those edges move, so its depth changes by that edge's shift.", "The level (+2/0) takes more than one electron at once (negative U), and there the charge +1 lies 0.30 eV higher.", "At a charge of +2, its 2 nearest Al (at first 2.62 Å away) move about 0.75 Å outwards, and its 2 nearest Li (at first 2.75 Å away) move about 0.3 Å outwards. At a charge of 0, its 2 nearest Al (at first 2.62 Å away) move about 0.5 Å inwards, and its 2 nearest Li (at first 2.75 Å away) move about 0.2 Å outwards. At a charge of −1, with one unpaired electron and 65% of the atoms' spin on two Al and one Te, its 2 nearest Al (at first 2.62 Å away) move about 0.55 Å inwards, and its 2 nearest Li (at first 2.75 Å away) move about 0.4 Å inwards. At a charge of −2, one Li atom nearby moves 1.0 Å towards the site, and then has 3 Te at 2.92 to 3.26 Å, 2 Al at 3.02 to 3.15 Å and 1 Li at 3.14 Å, while one other Li atom moves 0.9 Å towards the site.", "At a charge of +2 the defect can capture an electron from the conduction-band bottom, which frees 1.95 eV. The atoms then move, by 7.6 amu^½ Å in mass-weighted distance, and give 0.68 eV to phonons, so the emission peaks at 1.27 eV. Of that relaxation, 0.07 eV is the correction for the cell's size, mostly for the ions' polarisation beyond it. The motion and its forces are only those within the cell. By the forces that set off that motion, the phonons' mean energy is 12 meV, and so the Huang–Rhys factor is 59. That makes the band 0.21 eV wide at half its height in the cold, and 0.45 eV at 300 K. The two states' parabolas cross 0.59 eV up, which is the classical barrier to capture without light. Any error in HSE06's gap passes into these energies. This capture is at the level (+2/+1), 1.13 eV above the valence-band top and 1.95 eV below the conduction-band bottom. That isn't among the levels above, since the state at a charge of +1 misses being stable by 0.30 eV where it comes nearest. In that state, with one unpaired electron and 47% of the atoms' spin on two Al, its 2 nearest Al (at first 2.62 Å away) move about 0.05 Å outwards, and its 2 nearest Li (at first 2.75 Å away) move about 0.2 Å outwards. Stiff modes rule the phonons' mean energy, so the Huang–Rhys factor is a lower bound. In our tests in GaN, this method's emission peaks were 0.15 to 0.9 eV too low.", "The charge −1 is stable by only 0.03 eV, which is within this method's error, so it may not be stable at all. Only the nearest neighbours are listed, so longer bonds may be left out. HSE06 often makes so wide a gap too narrow, by a few tenths of an eV or, in the widest, by over 2 eV, so levels may lie further from one edge or both than is given, and one just inside the true gap may be missed. The edges' error also passes into the formation energies of charged states, and of those with a shallow or localised carrier."]}, "run_times": {"this_property": ["Our DFT code, r²SCAN single point, 2 runs (8 atoms): 8 s (36 k-points) and 10 s (200 k-points) on 4 vCPUs (AMD EPYC).", "Our DFT code, r²SCAN single point with band energies, 2 runs (8 atoms, 36 k-points): 7 s (bands at 10 k-points) and 14 s (bands at 49 k-points) on 4 vCPUs (AMD EPYC).", "Our DFT code, HSE06 single point with band energies (8 atoms, 75 k-points, bands at 4 k-points): 49 s on 16 vCPUs (AMD EPYC).", "Our DFT code, r²SCAN single point with band energies (8 atoms, 75 k-points, bands at 4 k-points): 7 s on 4 vCPUs (AMD EPYC).", "Our DFT code, r²SCAN DFPT Γ-point phonons, permittivity and Born charges with their ground state (8 atoms, 75 k-points, further k-points of its own for the field's response): 36 s on 16 vCPUs (AMD EPYC).", "pydefect, finite-size charge corrections, 16 runs: 2 to 3 s each on 4 vCPUs, summing to 35 s.", "Its runs, timed or not, include those on the perfect crystal, and any on an element, but not those behind its hull of competing phases."]}}